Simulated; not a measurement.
{"formula": "CsMnO2", "space_group": "C2/c", "property": "band gap", "method": {"name": "HSE06, without phonons or spin–orbit coupling", "program": "dft", "known_error": "In our tests on 44 magnetic insulators of 3d metals, HSE06 missed the measured gap, mostly an edge of absorption, by 0.7 eV on average, and was usually too wide."}, "notes": ["Whether the gap is direct is judged in the zone of the magnetic cell, which is twice as large as the crystal's primitive cell and folds its bands.", "Excitations within a partly filled d shell can absorb light far below this gap.", "The remaining notes are on the crystal's structure and ground state.", "r²SCAN+U can choose the wrong magnetic order, or give one to a crystal that really has none."], "caution": "The crystal's structure or ground state is in some doubt; see the notes after the results.", "structure": {"cell": {"a": 6.773, "b": 10.038, "c": 5.56, "beta": 93.77}, "sites": [["Cs", "4e", 0, 0.1499, 0.25], ["Mn", "4e", 0, 0.5017, 0.25], ["O", "8f", 0.185, 0.4786, 0.0155]], "relaxed_in": "r²SCAN+U (U = 1.7 eV on Mn)", "starting_structure": "a calculated one from the Open Quantum Materials Database"}, "values": {"band_gap_eV": 3.74, "gap_type": "indirect", "least_direct_gap_eV": 3.79, "sizes_of_the_largest_moments_within_atomic_spheres_μB": {"Mn": 3.18}}, "ground_state": {"method": "r²SCAN+U", "program": "dft", "energy_above_hull_meV_per_atom": 59, "band_gap_eV": 2.78, "magnetic_order": "antiferromagnetic"}, "notes_on_the_results": {"notes": ["The remaining notes are on the crystal's structure and ground state.", "The crystal lies 59 meV per atom above another structure of this formula, one built by analogy with a form of RbMnO₂, in space group P-1."]}, "run_times": {"this_property": ["HSE06 single point with band energies (16 atoms, 24 k-points, bands at 5 k-points, spin-polarised): 41 s on 16 vCPUs (Intel Xeon)."]}}